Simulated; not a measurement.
{"formula": "CaNi2P2", "space_group": "I4/mmm", "property": "surface energy and work function", "of": {"face": "(0 0 1)", "termination": "half a plane of Ca, with P at 1.16 Å beneath it as cut"}, "method": {"name": "r²SCAN on a slab", "program": "dft", "known_error": "In our r²SCAN tests, work functions were 0.2 eV too low on average and up to 0.7 (37 faces of 16 crystals), and five elements' mean surface energies within 21% of measurement; compounds' are untested."}, "notes": ["The surface stress is rough: in our test on one face of a metal, it went from 0.8 to 1.9 N/m with the mesh and the thickness.", "The cut leaves half of one plane on each side, and a face that ends in a whole plane can have very different values.", "The cut breaks 26.4 Ca–P (2.99 Å) and 6.6 P–P (2.33 Å) bonds per nm², for the two new faces together.", "The slab is bare and stoichiometric. A learned potential (PET-OMat) chose its cut and starting positions, from which r²SCAN relaxed it. A reconstruction may have been missed, and no other thickness was tried."], "values": {"surface_energy_J_per_m2": 1.2, "work_function_eV": 2.49, "tensile_surface_stress_averaged_over_directions_N_per_m": 1.6, "outer_atoms_move_out_from_slab_middle_A": {"Ca": -0.11}}, "structure": {"cell": {"a": 3.891, "c": 9.31}, "sites": [["Ca", "2a", 0, 0, 0], ["Ni", "4d", 0, 0.5, 0.25], ["P", "4e", 0, 0, 0.3751]], "relaxed_in": "r²SCAN", "starting_structure": "a calculated one from the Materials Project", "slab": {"atoms": 30, "thickness_A": 14.0, "surface_cell": {"a": 3.89, "b": 7.78, "gamma": 90.0}}}, "ground_state": {"method": "r²SCAN", "program": "dft", "energy_above_hull_meV_per_atom": 0, "magnetic_order": "none"}, "notes_on_the_results": {"notes": ["Another cut of this face gives 1.27 J/m², as the mean of its two sides."]}, "run_times": {"this_property": ["The learned potential PET-OMat, first guess at the structure, which DFT may not use (5 atoms): 8 s on 4 vCPUs (AMD EPYC).", "The learned potential PET-OMat, screening and relaxations of candidate slabs, 3 runs (at most 112 atoms): from 33 s (1 face) to 2.6 min (12 faces) on 16 vCPUs (AMD EPYC), summing to 3.7 min.", "r²SCAN relaxation in a fixed cell, 5 runs (cell with vacuum): from 16 s (15 atoms, 100 k-points, 4 steps) to 58 s (30 atoms, 50 k-points, 5 steps) on 16 vCPUs (AMD EPYC), summing to 3.1 min.", "r²SCAN single point, 6 runs: from 22 s (10 atoms, 1,372 k-points) to 71 s (40 atoms, 70 k-points, cell with vacuum) on 16 vCPUs (AMD EPYC), summing to 4.0 min.", "r²SCAN single point, 4 runs: from 11 s (5 atoms, 14×14×14 k-mesh) to 51 s (5 atoms, 2,646 k-points) on 4 vCPUs (AMD EPYC), summing to 2.0 min.", "Together these used 3.1 vCPU-hours.", "These runs were for 5 cuts of its faces together."]}}